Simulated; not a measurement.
{"formula": "YSc6Zr", "space_group": "P-6m2", "property": "surface energy and work function", "of": {"face": "(1 0 -1 1)", "terminations": ["2 Sc, with 2 Sc at 0.66 Å and ScZr at 1.98 Å beneath it as cut", "YSc, with ScZr at 0.64 Å beneath it as cut"]}, "method": {"name": "r²SCAN on a slab", "program": "dft", "known_error": "In our r²SCAN tests on four faces of Fe and Ni, work functions were 0.25 to 1.0 eV too low, and Fe's mean surface energy matched measurement; other magnets' are untested."}, "notes": ["The slab was started in the crystal's magnetic order, and no other was tried at the face.", "The surface stress is rough: in our test on one face of a metal, it went from 0.8 to 1.9 N/m with the mesh and the thickness.", "The moments are sizes, for each element's outermost atoms, however deep those lie. Each is within a sphere whose radius is about 0.4 of its atom's shortest bond, so a change in that bond at the face changes the value by that alone.", "The slab's two sides differ, so its energy and stress are their means, and any pair of numbers is in the order of the terminations.", "The slab is bare and stoichiometric. A learned potential (PET-OMat) chose its cut and starting positions, from which r²SCAN relaxed it, with its middle held. A reconstruction may have been missed, and no other thickness was tried.", "The remaining notes are on the crystal's structure and ground state.", "r²SCAN can give a metal moments that are too large, or that the real one lacks, and can choose the wrong order."], "values": {"mean_surface_energy_J_per_m2": 1.34, "work_function_eV": [2.95, 3.12], "mean_tensile_surface_stress_averaged_over_directions_N_per_m": 1.2, "outer_atoms_move_out_from_slab_middle_A": [{"Sc": -0.15}, {"Y": 0.03, "Sc": -0.19}], "moment_within_spheres_of_topmost_atoms_μB": [{"Sc": 0.21, "Zr": 0.12}, {"Sc": 0.18, "Zr": 0.81}], "their_moment_within_spheres_in_the_crystal_μB": [{"Sc": 0.32, "Zr": 0.59}, {"Sc": 0.34, "Zr": 0.59}]}, "structure": {"cell": {"a": 6.666, "c": 5.319}, "sites": [["Y", "1a", 0, 0, 0], ["Sc", "3j", 0.4988, 0.5012, 0], ["Sc", "3k", 0.8296, 0.1704, 0.5], ["Zr", "1d", "1/3", "2/3", 0.5]], "relaxed_in": "r²SCAN", "starting_structure": "a calculated one from the Alexandria database", "slab": {"atoms": 24, "thickness_A": 11.7, "surface_cell": {"a": 6.67, "b": 8.53, "gamma": 67.0}}}, "ground_state": {"method": "r²SCAN", "program": "dft", "energy_above_hull_meV_per_atom": 41, "magnetic_order": "ferromagnetic"}, "notes_on_the_results": {"notes": ["The cut breaks 19.1 Sc–Sc (3.26 to 3.31 Å), 9.6 Sc–Zr (3.27 to 3.33 Å) and 9.6 Y–Sc (3.31 to 3.33 Å) bonds per nm², for the two new faces together.", "Another cut of this face gives 1.32 J/m², as the mean of its two sides."]}, "run_times": {"this_property": ["The learned potential PET-OMat, first guess at the structure, which DFT may not use (8 atoms): 10 s on 4 vCPUs (AMD EPYC).", "The learned potential PET-OMat, screening and relaxations of candidate slabs, 3 runs (at most 96 atoms): from 37 s (1 face) to 2.1 min (12 faces) on 16 vCPUs, summing to 3.4 min.", "r²SCAN relaxation in a fixed cell, 5 runs (spin-polarised, cell with vacuum): from 85 s (16 atoms, 36 k-points, 6 steps) to 10 min (24 atoms, 36 k-points, 6 steps) on 16 vCPUs, summing to 26 min.", "r²SCAN single point, 8 runs (spin-polarised): from 24 s (8 atoms, 1,053 k-points) to 14 min (24 atoms, 81 k-points, cell with vacuum) on 16 vCPUs (Intel Xeon), summing to 37 min.", "Together these used 18 vCPU-hours.", "These runs were for 5 cuts of its faces together."]}}